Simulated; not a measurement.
{"formula": "Tl2CdMoF6", "space_group": "Fm-3m", "property": "orbital make-up of the electronic states", "method": {"name": "r²SCAN+U (U = 2.7 eV on Mo), with Löwdin's projections of the states", "program": "our DFT code", "known_error": "In our tests on eleven compounds of Cr to Ni, VASP's U, which acts on other orbitals than our DFT code's, gave the d states 1 to 9 points more of the valence edge, in one made the lowest empty state another band's, and moved the d states' centre up by up to 0.4 eV and the anion's p down by up to 0.6 in the five where those were compared, while another choice of orbitals often changes a share by 10 to 60% of itself."}, "notes": ["Our DFT code projects the states on free atoms' orbitals, made orthogonal by Löwdin's method, and our own script averages over energy, so counts and shares are approximate.", "A shell's centre is the mean energy of the middle 80% of its filled states, over all its element's atoms, and its marks are the means around their 10% and 90% points. Its count includes its share of the bonds, so a formally empty shell has one too.", "What a shell has below the lowest energy that is counted, as in the 2s bands of N, O and F, is left out, so its count can be short.", "In our tests against measurement (in arXiv:1505.05245 and arXiv:2007.11150), r²SCAN put the d states of Zn and Cd 1.6 to 3.2 eV too high.", "Energies are from the Fermi level, and states are counted down to −12 eV, or −17 for Tl 6s and Cd 4d. A shell may have gaps between its marks, so its centre is a mean and needn't be a level. Weight in a distant band can pull a mark far out, and the centre too.", "The U lowers the filled states of the shell that it acts on and raises the empty ones, so these figures depend on its size.", "Densities of states are of both spins, and are converged to about 5%, except beside narrow peaks and in dips. Those at the Fermi level are averaged over about 0.1 eV, so beside a steep edge they take in its tail.", "These states are calculated without spin–orbit coupling, which would split Tl 6p.", "The remaining notes are on the crystal's structure and ground state.", "r²SCAN+U can choose the wrong magnetic order, or give one to a crystal that really has none."], "caution": "Some of these results are doubtful; see the notes after them.", "values": {"filled_shells": {"Tl 6s": {"electrons_per_atom": 1.9, "centre_eV": -6.32, "lower_mark_eV": -8.5, "upper_mark_eV": -5.1}, "Tl 6p": {"electrons_per_atom": 0.6, "centre_eV": -4.97, "lower_mark_eV": -8.4, "upper_mark_eV": -0.2}, "Cd 4d": {"electrons_per_atom": 10.0, "centre_eV": -9.83, "lower_mark_eV": -10.3, "upper_mark_eV": -7.8}, "Mo 4d": {"electrons_per_atom": 3.9, "centre_eV": -5.01, "lower_mark_eV": -8.6, "upper_mark_eV": -2.8}, "F 2p": {"electrons_per_atom": 5.6, "centre_eV": -7.06, "lower_mark_eV": -8.7, "upper_mark_eV": -5.9}}, "states_at_the_fermi_level_per_eV_per_atom": 0.15, "mean_states_per_eV_per_atom_in_ranges_from_the_fermi_level": {"−1.5 to 0 eV": 0.067, "−0.3 to 0 eV": 0.16, "0 to 0.3 eV": 0.15, "0 to 1.5 eV": 0.21}, "shares_at_the_fermi_level_percent": {"Tl 6p": 37, "F 2p": 9, "Mo 4d": 9, "Tl 6s": 3, "the rest": 41}, "states_at_the_fermi_level_per_eV_per_atom_of_its_element": {"Tl 6s": 0.026, "Tl 6p": 0.28, "Cd 4d": 0.0, "Mo 4d": 0.13, "F 2p": 0.023}}, "structure": {"cell": {"a": 8.849}, "sites": [["Tl", "8c", 0.25, 0.25, 0.25], ["Cd", "4a", 0, 0, 0], ["Mo", "4b", 0.5, 0.5, 0.5], ["F", "24e", 0.2654, 0, 0]], "relaxed_in": "r²SCAN+U (U = 2.7 eV on Mo)", "starting_structure": "a calculated one from the Alexandria database"}, "ground_state": {"method": "r²SCAN+U", "program": "our DFT code", "energy_above_hull_meV_per_atom": 111, "magnetic_order": "ferromagnetic", "kind_of_order_is_decided_in_this_method": false}, "notes_on_the_results": {"notes": ["Within 1.5 eV of the Fermi level the density of states, per eV and atom and averaged over about 0.1 eV, is highest (0.30) at the upper end of that range. Unaveraged, it is under 0.002, as in a gap or a very light band, from about −2.83 to −0.98 eV.", "The rest of the states lies in shells that aren't named, such as most elements' outer s, or in no orbital, as between the atoms. At the Fermi level it is so large that the named shells are a poor description. Most metals' empty p shells aren't projected on, so their neighbours' counts and shares take in part of that weight.", "The remaining notes are on the crystal's structure and ground state.", "The magnetic order is undecided, since the lowest states are too close to rank with confidence.", "The electrons with a U may settle in several states, and this is the lowest that a search found in this cell.", "The crystal comes out as a metal with its U, which suits insulators: a U favours moments, and an order of charges or orbitals that would open a gap can be missed."]}, "run_times": {"this_property": ["Our DFT code, r²SCAN+U single point with density of states, 2 runs (10 atoms, 13×13×13 k-mesh for the density of states, spin-polarised): 23 s (7×7×7 k-mesh) and 41 s (11×11×11 k-mesh) on 16 vCPUs (Intel Xeon)."]}}